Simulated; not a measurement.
{"formula": "SrClF", "space_group": "P4/nmm", "property": "the elastic constants, and the bulk, shear and Young's moduli", "method": {"name": "small strains, starting from the crystal as relaxed in vdW-DF3-opt2", "program": "VASP 6.6.1", "run_in": "vdW-DF3-opt2", "as_run": ["VASP strained the relaxed crystal, in vdW-DF3-opt2."], "in_general": "The cell is strained slightly along each independent direction, its atoms are relaxed, and the elastic constants are read from the stresses, in the ground state's own method and magnetic order. The moduli are Hill's means for a dense polycrystal at 0 K. They say how a perfect crystal gives at first, and nothing of when it yields or breaks. Our DFT code, VASP or ABINIT gives the forces and stresses, and our own scripts fit the constants to them. Outside our DFT code they also relax the atoms, and they correct VASP's stress for its cutoff."}, "notes": ["VASP strained the relaxed crystal, in vdW-DF3-opt2."], "values": {"bulk_modulus_in_GPa": 56, "shear_modulus_in_GPa": 28, "Young's_modulus_in_GPa": 72}, "structure": {"origin_choice": 2, "cell": {"a": 4.1, "c": 6.94}, "sites": [["Sr", "2c", 0.25, 0.25, 0.2023], ["Cl", "2c", 0.25, 0.25, 0.6435], ["F", "2a", 0.75, 0.25, 0]], "relaxed_in": "vdW-DF3-opt2", "starting_structure": "a measured one from the Crystallography Open Database"}, "notes_on_the_results": {"notes": ["Elastic constants in GPa (atoms relaxed under strains of about 1%, x along a and y in the plane of a and b): C₁₁ = 94.8, C₁₂ = 30.6, C₁₃ = 43.0, C₃₃ = 80.6, C₄₄ = 29.6, C₆₆ = 32.8.", "A polycrystal, by Hill's mean: bulk modulus 55.9 GPa, shear modulus 28.1 GPa, Young's modulus 72.1 GPa, Poisson's ratio 0.29."]}, "run_times": {"this_calculation": ["The learned potential PET-OMat, finite-difference Hessian to precondition DFT's relaxation, 4 runs (6 atoms): 5 to 6 s each on 4 vCPUs (AMD EPYC), summing to 23 s.", "VASP, vdW-DF3-opt2 relaxation in a fixed cell for the elastic constants, 4 runs (6 atoms, 150 k-points, 2 steps): 57 to 90 s each on 16 vCPUs (AMD EPYC), summing to 4.9 min.", "Together these used 80 vCPU-minutes."]}}